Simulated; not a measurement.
{"formula": "BiSbTeSe2", "space_group": "R3m", "property": "large polarons", "method": {"name": "r²SCAN+rVV10, by Fröhlich's model and Feynman's solution of it, from the band masses, the Born charges and the vibrations at Γ, with the response to a field in r²SCAN", "program": "dft", "known_error": "In our tests on six simple semiconductors and halides, the electrons' coupling lay within 20% of the value that follows from measurements in five (listed by Devreese, arXiv:cond-mat/0004497) and was half of it in CuCl (whose measured phonon we took from memory), and holes, edges of d or f bands and compounds of Pb, Bi or Po weren't tested."}, "notes": ["Masses are in electron masses, at the polar phonons' energy from each band edge, and α is the Fröhlich coupling. The model leaves out short-range forces, which can trap a carrier whatever its α.", "Here k is in the reciprocal vectors of the cell that is given.", "The remaining notes are on the crystal's structure and ground state.", "Without spin–orbit coupling, the gap in r²SCAN+rVV10 of a compound of Pb, Bi or Po can be far wider than the real one, as it is in PbTe and Bi₂Te₃.", "With spin–orbit coupling a gap in r²SCAN+rVV10 is usually too narrow, so it needn't be nearer the real one than the gap without."], "caution": "Some of these results are doubtful; see the notes after them.", "structure": {"cell": {"a": 4.174, "c": 29.811}, "sites": [["Bi", "3a", 0, 0, 0], ["Sb", "3a", 0, 0, 0.2084], ["Te", "3a", 0, 0, 0.817], ["Se", "3a", 0, 0, 0.3854], ["Se", "3a", 0, 0, 0.6035]], "relaxed_in": "r²SCAN+rVV10", "starting_structure": "a calculated one, made by putting other elements into a structure from the Materials Project or the Crystallography Open Database and relaxing it with the learned potential PET-OMat"}, "values": {"electron_frohlich_coupling": 0.422, "electron_polaron_binding_meV": 7.6, "electron_polaron_mass_m_e": 0.23, "hole_frohlich_coupling": 0.571, "hole_polaron_binding_meV": 10, "hole_polaron_mass_m_e": 0.43, "mean_longitudinal_polar_phonon_meV": 18}, "ground_state": {"method": "r²SCAN+rVV10", "program": "dft", "energy_above_hull_meV_per_atom": 0, "magnetic_order": "none"}, "notes_on_the_results": {"notes": ["ε∞ is 21.08 and ε₀ is 76.5, and 1/ε∞ − 1/ε₀, as a mean over directions, is 0.0327. The longitudinal polar modes that screen most lie between 14 and 21 meV.", "Electrons, at Γ: the conductivity mass is 0.22, and α uses ⟨√m⟩² = 0.22. Summed over the polar modes, α is 0.42, and with a mean phonon of 18 meV the length √(ħ/2mω) is 31.1 Å. The polaron is bound by 7.6 meV, and its mass is 0.23.", "Holes, at Γ: the conductivity mass is 0.39, and α uses ⟨√m⟩² = 0.40. Summed over the polar modes, α is 0.57, and with a mean phonon of 18 meV the length √(ħ/2mω) is 22.8 Å. The polaron is bound by 10.5 meV, and its mass is 0.43. Another valley at a point near k = (0, 0.11, 1.1), 0.09 eV further from the gap, is left out.", "Spin–orbit coupling is left out. Where an edge is made of the levels of Bi or Sb or Te or Se, other than s levels, it can change that carrier's mass severalfold, and the other values change with the mass.", "With so narrow a calculated gap, ε∞ and a light band's mass can be far off, and the polarons' values with them.", "Spin–orbit coupling closes the gap in r²SCAN+rVV10, so these values, which leave it out, may be far off."]}, "run_times": {"this_property": ["r²SCAN+rVV10 finite-difference Γ-point phonons with their ground state (5 atoms, 338 k-points): 49 s on 16 vCPUs (Intel Xeon).", "r²SCAN DFPT permittivity and Born charges with their ground state (5 atoms, 338 k-points, 1,352-point k-mesh for the density and further k-points of its own for the field's response): 99 s on 16 vCPUs (Intel Xeon).", "r²SCAN+rVV10 single point with band energies, 4 runs (5 atoms, 200 k-points): from 12 s (bands at 11 k-points) to 21 s (bands at 56 k-points) on 4 vCPUs (Intel Xeon), summing to 62 s.", "Together these used 44 vCPU-minutes."]}}